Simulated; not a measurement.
{"formula": "LaMgPH2", "space_group": "P4mm", "property": "effective masses", "method": {"name": "r²SCAN without spin–orbit coupling or phonons, as the bare bands' conductivity masses, averaged over each edge's carriers at 300 K", "program": "The DFT code and BoltzTraP2 26.3.1", "known_error": "In our tests against HSE06 with spin–orbit coupling, r²SCAN's mean masses were 8% off for the electrons of 12 semiconductors and 13% off for the holes of nine, which were mostly too light."}, "notes": ["A carrier's mass is the harmonic mean over directions.", "The distance to the next band is the least at one k-point, among the states within 0.1 eV of the edge.", "Spin–orbit coupling splits a degenerate valence top, and can make the holes' density-of-states mass lighter.", "Coordinates of k are in the reciprocal axes of the conventional cell.", "The remaining notes are on the crystal's structure and ground state.", "The gap in r²SCAN is typically 20 to 30% too narrow, by our tests."], "structure": {"cell": {"a": 4.027, "c": 5.356}, "sites": [["La", "1a", 0, 0, 0], ["Mg", "1b", 0.5, 0.5, 0.3844], ["P", "1b", 0.5, 0.5, 0.8561], ["H", "2c", 0.5, 0, 0.3025]], "relaxed_in": "r²SCAN", "starting_structure": "a calculated one from the Alexandria database"}, "values": {"electron_mass_mₑ": 0.61, "electron_masses_by_direction_mₑ": {"in the ab plane": 0.67, "along c": 0.52}, "electron_density_of_states_mass_mₑ": 1.6, "effective_density_of_conduction_states_at_300_K_per_cm3": 4.9e+19, "conduction_bottom_at": "near k = (0.5, 0.14, 0)", "distance_to_the_next_conduction_band_eV": 0.99, "hole_mass_mₑ": 0.68, "hole_masses_by_direction_mₑ": {"in the ab plane": 0.46, "along c": 23}, "hole_density_of_states_mass_mₑ": 2.7, "effective_density_of_valence_states_at_300_K_per_cm3": 1.1e+20, "valence_top_at": "Γ", "distance_to_the_next_valence_band_eV": 0.0}, "ground_state": {"method": "r²SCAN", "program": "dft", "energy_above_hull_meV_per_atom": 74, "magnetic_order": "none"}, "notes_on_the_results": {"notes": ["Two bands meet at the valence top, to within 5 meV."]}, "run_times": {"this_property": ["r²SCAN single point with band energies, 7 runs (5 atoms, 96 k-points): from 6 s (bands at 2 k-points) to 15 s (bands at 320 k-points) on 4 vCPUs (Intel Xeon), summing to 77 s.", "BoltzTraP2, band interpolation and Boltzmann transport (5 atoms, 4 bands, 730 irreducible k-points): 37 s on 4 vCPUs (AMD EPYC).", "Together these used 7.6 vCPU-minutes."]}}